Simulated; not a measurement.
{"formula": "Ba2Hg(BO3)2", "space_group": "C2/m", "property": "orbital make-up of the electronic states", "method": {"name": "r²SCAN, with Löwdin's projections of the states", "program": "our DFT code", "known_error": "In our tests on 61 crystals, our DFT code and VASP agreed within 0.05 eV on a centre and 1 point on a share nine times in ten, but another choice of orbitals often changes a share by 10 to 60% of itself, and typically moves a centre by 0.1 eV, or by 0.3 for an early metal's d and 0.7 for a metal's p."}, "notes": ["Our DFT code projects the states on free atoms' orbitals, made orthogonal by Löwdin's method, and our own script averages over energy, so counts and shares are approximate.", "A shell's centre is the mean energy of the middle 80% of its filled states, over all its element's atoms, and its marks are the means around their 10% and 90% points. Its count includes its share of the bonds, so a formally empty shell has one too.", "What a shell has below the lowest energy that is counted, as in the 2s bands of N, O and F, is left out, so its count can be short.", "Energies are from the valence-band top, and states are counted down to −12 eV, or −17 for Ba 5p and Hg 5d. A shell may have gaps between its marks, so its centre is a mean and needn't be a level. Weight in a distant band can pull a mark far out, and the centre too.", "The shares of the highest filled and the lowest empty state are means over any states that are degenerate with them. Those within 0.3 eV can differ, since a flatter band nearby can outweigh that state.", "The empty d shell of Ba is projected on for the shares, and not for the counts.", "The d shell of Ba is wide enough to take in part of the neighbours' states, so its weight in the filled states can be too high.", "These states are calculated without spin–orbit coupling, which would split Ba 5p and Hg 5d.", "The remaining notes are on the crystal's structure and ground state.", "The gap in r²SCAN is typically 20 to 30% too narrow, by our tests."], "caution": "Some of these results are doubtful; see the notes after them.", "structure": {"cell": {"a": 10.087, "b": 5.295, "c": 6.618, "beta": 117.27}, "sites": [["Ba", "4i", 0.2037, 0, 0.6952], ["Hg", "2a", 0, 0, 0], ["B", "4i", 0.4596, 0, 0.2443], ["O", "4i", 0.3089, 0, 0.1626], ["O", "8j", 0.0413, 0.2753, 0.2892]], "relaxed_in": "r²SCAN", "starting_structure": "a calculated one from the Open Quantum Materials Database"}, "values": {"filled_shells": {"Ba 5p": {"electrons_per_atom": 5.9, "centre_eV": -11.01, "lower_mark_eV": -11.3, "upper_mark_eV": -9.8}, "Hg 5d": {"electrons_per_atom": 9.9, "centre_eV": -5.73, "lower_mark_eV": -6.9, "upper_mark_eV": -3.3}, "B 2p": {"electrons_per_atom": 1.1, "centre_eV": -4.46, "lower_mark_eV": -6.6, "upper_mark_eV": -2.9}, "O 2p": {"electrons_per_atom": 5.1, "centre_eV": -2.88, "lower_mark_eV": -6.1, "upper_mark_eV": -0.8}}, "shares_within_0.3_eV_of_the_valence_band_top_percent": {"O 2p": 80, "Hg 5d": 16, "Ba 5d": 1, "the rest": 2}, "shares_within_0.3_eV_of_the_conduction_band_bottom_percent": {"O 2p": 18, "B 2p": 4, "Hg 5d": 1, "Ba 5d": 1, "the rest": 75}, "shares_of_the_highest_filled_state_percent": {"O 2p": 80, "Hg 5d": 17, "Ba 5d": 1, "the rest": 2}, "shares_of_the_lowest_empty_state_percent": {"O 2p": 15, "B 2p": 3, "Hg 5d": 2, "Ba 5d": 1, "the rest": 79}}, "ground_state": {"method": "r²SCAN", "program": "our DFT code", "energy_above_hull_meV_per_atom": 18, "magnetic_order": "none"}, "notes_on_the_results": {"notes": ["The highest energy at which Ba 5p holds most of the states is −10.66 eV, and the next band begins 3.15 eV above that.", "The rest of the states lies in shells that aren't named, such as most elements' outer s, or in no orbital, as between the atoms. At the conduction-band bottom it is so large that the named shells are a poor description. Most metals' empty p shells aren't projected on, so their neighbours' counts and shares take in part of that weight."]}, "run_times": {"this_property": ["Our DFT code, r²SCAN single point with density of states, 2 runs (11 atoms, 180 k-points, 1,690-point k-mesh for the density of states): 43 to 46 s each on 16 vCPUs (Intel Xeon).", "Of these, the runs added for the analysis of the shells (methods run: r²SCAN) used 11 vCPU-minutes.", "Of these, the runs added for the analysis of the band edges (methods run: r²SCAN) used 12 vCPU-minutes.", "A calculation may also rest on runs that weren't added for it."]}}